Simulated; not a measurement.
{"step": "AlH3(N(CH3)3)* → AlH2(N(CH3)3)* + H*", "covered_by": "PF3*, 3 in the cell, or 3.3 a nm²", "face": "CoAl(110)", "about": "Part of a network of reactions for the thermal atomic layer deposition of CoAl on itself. The slab was cut from the crystal at rev-vdW-DF2's lattice (a = 2.839 Å), and is 6.2 Å thick, with its lowest 50% of atoms held and Al and Co outermost. It's the face that NiAl and RhAl have lowest in rev-vdW-DF2, and its surface energy is 5% above that of CoAl's own lowest, (210), at the middle of the film's range of chemical potentials. In rev-vdW-DF2's tests of this slab with Cl, CO and an adatom, a finer k-mesh than the energies' moved an energy of adsorption by up to 0.02 eV (0.8%), a wider cell (where the site was the same) by 0.006 eV (0.3%), and more held layers by 0.04 eV (1.9%), where the percentages are of those energies' mean size. The clean slab has no moment in rev-vdW-DF2, but r²SCAN+rVV10 has a magnetic state that is 41 meV an atom lower, which isn't used.", "method": "Plane-wave PAW DFT in our DFT code. rev-vdW-DF2 made the structures and vibrations, from starts that learned potentials proposed, and r²SCAN+rVV10, optB88-vdW and RPBE are single points on those structures. optB88-vdW is close kin to rev-vdW-DF2, so their agreement shows little. RPBE has no dispersion, so it binds large fragments too weakly, to the slab and to each other. A star marks what is adsorbed. Energies are electronic, with no zero-point energy unless they say so. PET-MAD ran with D3 dispersion. The slab is Al32Co32, with its lowest 32 atoms held, in a cell of 0.91 nm² by 25 Å, with a dipole correction. Its k-mesh is 2×2 shifted for structures and 3×3 shifted for energies, which are extrapolated from a Gaussian smearing of 0.2 eV. Each energy had a search for lower electronic states. rev-vdW-DF2's also tested for a magnet, and the other methods have spin only where it found one. In a bond or a structure the slab's atoms are marked (s) and the layer's (l), and z is from the slab's highest atom under the layer alone. Atoms count as bonded within 1.22 times the sum of their covalent radii plus 0.1 Å, and hollows of different stacking aren't told apart. Wavenumbers are with the slab held still, so by the reduced mass the stretch of a bond to one of its atoms is too low, by up to about half where that atom is much the lighter. The layer is held still too, so the stretch of a heavy atom's bond to one of its light atoms can be several times too low. The layer's copies are spectators, and whatever the equation names is added to them. Every structure has that same count, which stay whole on the slab but are arranged anew, and its energy is taken against the layer alone, as its own search arranged it, which needn't be the lowest way. What is added can squeeze the spectators into the rest of a small cell, which can cost more than on a wide face at this coverage. Only a metal atom that is added, bare or in a complex, may bond to spectators, and not if one of its ligands is their like. Any other bond to one counts as another species, and so as another step. Whether such a layer would form, or last at a process's temperature, isn't tested here. Each reactant and product is at its lowest found, in a cell of its own with the whole layer. But AlH3(N(CH3)3)* was sought by landing the free molecule, so a lower form may lie behind a barrier. A path may pass through such a form, and the values still count from the given one.", "the_layer_alone_in_rev-vdW-DF2": {"copies_by_their_bonds": {"P to 1 Co": 3}}, "search": "The learned potential PET-MAD began 18 scans and 40 guesses with the bonds half made, tried tops in 64 further arrangements of the spectators, and refined the lowest. DFT tried 3 of its lowest paths, and a lower one may exist. Moves between sites, of the spectators too, are taken to be faster than the step.", "known_errors": ["Against 15 barriers of small molecules on Ru, Rh, Ir and NiAl, derived from measurements (three are those of functionals that match molecular beams, one of them RPBE), the mean absolute error was 0.41 eV (46% of the mean size) in rev-vdW-DF2, 0.50 (55%) in r²SCAN+rVV10, 0.35 (39%) in optB88-vdW and 0.16 (18%) in RPBE. On average rev-vdW-DF2 put the 7 from the gas 0.56 eV (77%) too low, the 5 splittings on the surface 0.29 eV (31%) too low and the 3 recombinations 0.28 eV (22%) too high. In rev-vdW-DF2, 29 differences between them of over 0.2 eV (0.87 on average) were 58% off, and 86% had the right sign. So rev-vdW-DF2 missed our pass mark (0.2 eV and 25%, with differences under 50% off and 85% right in sign). RPBE met it. Trends between faces are barely tested. No measured case had a halogen, a precursor or a large ligand, or was on Mo or a silicide.", "In all 26 whole reactions that were checked against tabulated enthalpies (of metal halides, carbonyls and RuO₄), all four methods put the way from the gaseous precursor to the film too far uphill, by a mean 1.6 to 1.9 eV a molecule (47% to 57% of the mean size). Their spread doesn't show this error, and how it's shared among the steps is unknown.", "That check is of clean faces. Among spectators only two values were checked, water's binding among O on Ru and CO's barrier to burning among O on Rh (with 0.44 of a layer, against the measured 0.5), and the mean absolute error was 0.18 eV (20% of the mean size) in rev-vdW-DF2, 0.33 (37%) in r²SCAN+rVV10, 0.18 (21%) in optB88-vdW and 0.27 (30%) in RPBE. These are too few for a pass.", "A lower arrangement may exist. A fragment that is no step's reactant has seldom had such a start.", "Of 161 random states and tops on covered faces, a search twice as long from another seed found one lower by over 0.1 eV for 29 (18%), by 1.12 eV at most, and only a higher one for 25. It found one for 1 of the 2 that had none.", "In 14 random cases with no spin in the narrower cells, VASP's r²SCAN+rVV10 gave the saddles' heights over their two ends within 0.008 eV of this program's on average (1.0% of their mean size), and 0.04 eV at worst."], "outcome": "The top is a saddle that was converged on DFT's forces, with a negative curvature along its mode. DFT relaxations from its two sides gave the structures before and after it. Those could stop at 0.05 eV/Å, so either may be a shelf and no true minimum.", "top_above_the_reactants_eV": {"covered": {"rev-vdW-DF2": 0.03, "r²SCAN+rVV10": 0.03, "optB88-vdW": 0.04, "RPBE": 0.03, "range": "0.01 eV, of values near zero (0.01 eV without RPBE)"}, "clean": {"rev-vdW-DF2": 0.04, "r²SCAN+rVV10": 0.05, "optB88-vdW": 0.05, "RPBE": 0.04}}, "top_above_the_free_molecule_eV": {"covered": {"rev-vdW-DF2": -3.41, "r²SCAN+rVV10": -3.88, "optB88-vdW": -3.33, "RPBE": -1.96, "range": "1.92 eV, 61% of their mean size (0.55 eV without RPBE)", "signs": "agree"}, "clean": {"rev-vdW-DF2": -3.4, "r²SCAN+rVV10": -3.87, "optB88-vdW": -3.24, "RPBE": -2.44}}, "rise_of_the_top_from_the_clean_face_eV": {"rev-vdW-DF2": 0.0, "r²SCAN+rVV10": -0.01, "optB88-vdW": -0.1, "RPBE": 0.48, "range": "0.58 eV, 393% of their mean size (0.10 eV without RPBE)", "signs": "differ, but only by RPBE's"}, "entrance": "PET-MAD pressed the molecule through the layer onto the slab and lifted it off in several ways, and DFT relaxed only the highest point of the lowest one or two, with the height of its centre held and springs that keep its bonds from stretching far, which can raise it. A point whose layer then moved by over 0.8 Å is passed over, so the easiest way in may be lower. It lay 3.6 Å from the slab, and at -0.47 eV against the free molecule in rev-vdW-DF2. So no clear barrier over the gas was seen, but the potential may hide one further in. The layer moved by up to 0.4 Å in that relaxation, so a point further in may lie higher.", "rates": {"about": "By transition-state theory, at kT/h over the highest in free energy of the top and the two sides, with no tunnelling, diffusion or count of equivalent paths. Where two fragments meet, a constant is per site, and is to be multiplied by both coverages. The adsorbate's atoms vibrate harmonically on a rigid slab, with imaginary modes and those under 50 cm⁻¹ raised to that, which understates the entropy of what is loosely bound. They leave out the layer's own vibrations and the entropy of its arrangements. The products apart have no energy here, so no rise to them is counted.", "°C": [200, 300, 400], "forward": {"rev-vdW-DF2_zero_point_change_to_the_top_eV": -0.04, "rev-vdW-DF2_prefactor_over_the_top_at_300_°C_per_s": "8.7e+12", "log10_rate_constant_per_s": {"rev-vdW-DF2": [13.0, 13.1, 13.1], "r²SCAN+rVV10": [13.0, 13.0, 13.0], "optB88-vdW": [12.9, 13.0, 13.0], "RPBE": [13.0, 13.1, 13.1], "range": [0.1, 0.1, 0.1], "range_without_RPBE": [0.1, 0.1, 0.1]}}, "from_the_gas": {"about": "Of an ideal gas that is trapped at every collision, and then either leaves or takes this step, on 15 sites a nm². It assumes a free way to where the path begins, which may be a ready hole in the layer, so the real chance may be orders of magnitude lower.", "collisions_per_site_and_s_at_10_Pa": [8600.0, 7800.0, 7200.0], "log10_chance_per_collision_if_the_way_in_is_free": {"rev-vdW-DF2": [0.0, 0.0, 0.0], "r²SCAN+rVV10": [0.0, 0.0, 0.0], "optB88-vdW": [0.0, 0.0, 0.0], "RPBE": [0.0, 0.0, 0.0], "range": [0.0, 0.0, 0.0], "range_without_RPBE": [0.0, 0.0, 0.0]}}}, "in_rev-vdW-DF2": {"apart": {"AlH3(N(CH3)3)*": "Al to 2 Al and 2 Co; H to 1 Co (×2); H to 1 Al", "H*": "H to 2 Co"}, "along_the_path": {"before": {"eV_against_the_top_on_the_structures_mesh": -0.02, "parting_Al1–H15_Å": 1.95, "bonded": "Al to 2 Al and 2 Co; H to 1 Co (×2); H to 1 Al"}, "top": {"eV_against_the_top_on_the_structures_mesh": 0.0, "parting_Al1–H15_Å": 2.25, "bonded": "Al to 2 Al and 2 Co; H to 1 Co (×2); H to 1 Al"}, "after": {"eV_against_the_top_on_the_structures_mesh": -0.08, "parting_Al1–H15_Å": 2.82, "bonded": "Al to 2 Al and 2 Co; H to 2 Co; H to 1 Co; H to 1 Al"}}, "at_the_top": {"bonds_to_the_slab_Å": {"Al1–Co(s)": [2.3, 2.4], "Al1–Al(s)": [2.57, 2.92], "H15–Co(s)": [1.55], "H16–Co(s)": [1.57], "H17–Al(s)": [1.9]}, "own_bonds_Å": {"Al1–N6": 2.01, "C2–N6": 1.49, "N6–C7": 1.49, "N6–C11": 1.49, "Al1–H16": 1.81, "Al1–H17": 1.68}, "bader_charge_e": 0.45, "bader_charges_e": {"Al1": 2.04, "C2": 0.27, "N6": -1.16, "C7": 0.27, "C11": 0.27}, "work_function_eV": {"the_layer_alone": 5.49, "with_it": 3.6}, "wavenumbers_cm-1": "344i 60 85 104 143 162 167 228 268 280 291 310 317 395 411 415 420 547 653 802 942 968 981 1036 1073 1087 1089 1221 1224 1227 1396 1397 1430 1435 1436 1437 1458 1461 1468 1568 1631 1690 2940 2942 2947 3025 3029 3054 3062 3064 3118", "to_the_nearest_spectators_Å": ["H14–F(l) 2.26", "H17–P(l) 2.77", "H16–P(l) 3.07"], "structure_Å": "Al1 0.00 0.00 1.75; C2 -0.57 -0.80 4.43; H3 -1.58 -0.44 4.18; H4 -0.47 -1.84 4.11; H5 -0.40 -0.72 5.51; N6 0.44 0.04 3.71; C7 0.32 1.45 4.17; H8 0.51 1.50 5.25; H9 -0.69 1.83 3.95; H10 1.06 2.07 3.64; C11 1.81 -0.45 4.02; H12 2.01 -0.32 5.10; H13 2.55 0.13 3.45; H14 1.90 -1.51 3.76; H15 1.14 1.84 1.14; H16 -0.85 -1.58 1.51; H17 -1.37 0.96 1.89; Al(s) 1.78 -1.41 -0.08; Al(s) -1.61 0.97 0.00; Co(s) -0.69 -1.42 -0.04; Co(s) 0.99 0.93 -0.11; F(l) 1.22 -3.47 2.88; P(l) -4.14 1.02 2.02; P(l) -2.59 -4.06 2.03"}}, "doubts": ["Some of these results are doubtful; see the notes after them."], "notes_on_the_results": {"doubts": ["On PET-MAD 21 of 112 starts of AlH3(N(CH3)3)* on the clean face broke up, so it may split as it lands. Its state is only the lowest that stayed whole."]}, "run_times": ["a search for a fragment's layers with the learned potential PET-MAD (96 atoms): 2,030 s on 16 vCPUs (AMD EPYC).", "anneals by molecular dynamics, and relaxations with a learned potential, and not DFT (76 atoms): 91 s on one shared H100.", "relaxations with a learned potential, and not DFT (76 atoms): 1 s on one shared H100.", "rev-vdW-DF2 relaxation of a slab in our DFT code, 5 runs (76 atoms): 34 to 87 s each on 16 vCPUs (AMD EPYC, Intel Xeon).", "rev-vdW-DF2 single point on a slab in our DFT code, with a search for lower electronic states, 4 runs (76 to 93 atoms): 20 to 1,226 s each on 16 vCPUs (AMD EPYC).", "a search for a fragment's poses with the learned potential PET-MAD (81 atoms): 1,030 s on 16 vCPUs (AMD EPYC).", "a search for a step's saddles with the learned potential PET-MAD, 2 runs (81 to 93 atoms): 475 to 628 s each on 16 vCPUs (AMD EPYC).", "a search for a fragment's poses among spectators with the learned potential PET-MAD (93 atoms): 893 s on 16 vCPUs (AMD EPYC).", "rev-vdW-DF2 search for a saddle and its ends in our DFT code, with the learned potential PET-MAD choosing the steps (93 atoms): 551 s on 16 vCPUs (Intel Xeon).", "r²SCAN+rVV10 single point on a slab in our DFT code, with a search for lower electronic states, 2 runs (76 to 93 atoms): 169 to 233 s each on 16 vCPUs (AMD EPYC, Intel Xeon).", "optB88-vdW single point on a slab in our DFT code, with a search for lower electronic states, 2 runs (76 to 93 atoms): 37 to 42 s each on 16 vCPUs (AMD EPYC).", "RPBE single point on a slab in our DFT code, with a search for lower electronic states, 2 runs (76 to 93 atoms): 26 to 54 s each on 16 vCPUs (AMD EPYC, Intel Xeon).", "rev-vdW-DF2 force constants of an adsorbate by finite differences in our DFT code, 3 runs (93 atoms): 330 to 358 s each on 16 vCPUs (AMD EPYC)."]}